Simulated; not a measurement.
{"formula": "MgAgAu2Zn2", "space_group": "P-3m1", "property": "relaxed structure and formation energy", "method": {"name": "r²SCAN", "program": "dft", "known_error": "On alloys and other crystals with few anions or none in our tests, it missed measured formation enthalpies by 0.05 eV per atom and volumes by 1.5% on average. Its competing phases and elements may have used any of our builds. Put on one zero, their energies agreed within 0.13 meV per atom in nine of ten, but about one magnetic run in fifty ended in another state."}, "notes": ["A learned potential took the relaxation's first steps, and DFT finished it. No distortion of lower symmetry was looked for, except any that an order of spins or orbitals brings, so the crystal may be unstable against one.", "The values with spin–orbit coupling rest on a further run, with no atom moved. All the others leave it out.", "The hull is built from a list of measured and predicted phases of these elements, in the same method. Most of those were relaxed by a learned potential and then loosely by DFT, which in a few left the potential's cell as it was.", "In our tests the cohesive energies of 22 transition metals missed by 0.4 eV per atom on average, and a compound carries its elements' errors in proportion.", "The states at the Fermi level are averaged over about 0.1 eV.", "The formation energy is relative to hcp Mg, fcc Ag, fcc Au and hcp Zn.", "Our list of phases has no other structure of this formula, so none was compared."], "structure": {"cell": {"a": 4.493, "c": 5.632}, "sites": [["Mg", "1a", 0, 0, 0], ["Ag", "1b", 0, 0, 0.5], ["Au", "2d", "1/3", "2/3", 0.2329], ["Zn", "2d", "1/3", "2/3", 0.7233]], "relaxed_in": "r²SCAN", "before_relaxation": {"source": "a calculated one from the Alexandria database", "space_group": "P-3m1", "cell": {"a": 4.568, "c": 5.611}, "sites": [["Mg", "1a", 0, 0, 0], ["Ag", "1b", 0, 0, 0.5], ["Au", "2d", "1/3", "2/3", 0.2227], ["Zn", "2d", "1/3", "2/3", 0.715]]}}, "values": {"formation_energy_eV_per_atom": -0.32, "energy_above_hull_meV_per_atom": 0, "cohesive_energy_eV_per_atom": 2.72, "band_gap_eV": 0.0, "states_at_fermi_level_per_eV_per_atom": 0.24, "unenhanced_sommerfeld_coefficient_mJ_per_K2_per_mol_of_atoms": 0.56, "density_g_per_cm3": 11.08, "volume_Å3_per_atom": 16.41, "magnetic_order": "none", "formation_energy_with_spin_orbit_eV_per_atom": -0.328, "band_gap_with_spin_orbit_eV": 0.0, "states_at_fermi_level_with_spin_orbit_per_eV_per_atom": 0.24, "dimensions_of_bonding": 3, "is_polar": false, "nearest_neighbours_Å": {"Au–Zn": 2.61, "Mg–Ag": 2.82}, "neighbours": {"Mg": "2 Ag at 2.82 Å, 6 Au at 2.91 Å and 6 Zn at 3.03 Å", "Ag": "2 Mg at 2.82 Å, 6 Zn at 2.88 Å and 6 Au at 3.00 Å", "Au": "5 Zn (3 at 2.61, 1 at 2.76 and 1 at 2.87 Å), 3 Mg at 2.91 Å and 3 Ag at 3.00 Å", "Zn": "5 Au (3 at 2.61, 1 at 2.76 and 1 at 2.87 Å), 3 Ag at 2.88 Å and 3 Mg at 3.03 Å"}, "shortest_distances_of_other_pairs_Å": {"Zn–Zn": 3.61, "Au–Au": 3.69}, "lowest_mixture_of_other_formulas": [{"formula": "AgAuZn2", "space_group": "Fm-3m", "share_of_atoms": 0.667, "formation_energy_eV_per_atom": -0.158, "structure_is_from": "the Materials Project"}, {"formula": "MgAu", "space_group": "Pm-3m", "share_of_atoms": 0.333, "formation_energy_eV_per_atom": -0.61, "structure_is_from": "the Materials Project"}], "energy_above_that_mixture_meV_per_atom": -11}, "notes_on_the_results": {"notes": ["The relaxed crystal is itself among the listed phases, one from Alexandria.", "No lower state came from starting with parallel spins."]}, "run_times": {"relaxation_and_ground_state": ["The learned potential PET-MAD, first guess at the structure, which DFT may not use (6 atoms): 14 s on 4 vCPUs (Intel Xeon).", "r²SCAN single point, 5 runs (6 atoms): from 7 s (100 k-points, spin-polarised) to 11 s (972 k-points) on 4 vCPUs (AMD EPYC), summing to 48 s.", "r²SCAN relaxation (6 atoms, 525 k-points, 5 steps): 18 s on 4 vCPUs (AMD EPYC).", "r²SCAN relaxation (6 atoms, 972 k-points, 4 steps): 8 s on 16 vCPUs (AMD EPYC).", "r²SCAN single point with band energies (6 atoms, 525 k-points, bands at 231 k-points): 18 s on 4 vCPUs (AMD EPYC).", "r²SCAN single point with density of states (6 atoms, 240 k-points, 1,920-point k-mesh for the density of states): 9 s on 4 vCPUs (AMD EPYC).", "r²SCAN+SOC single point with density of states (6 atoms, 240 k-points, 1,920-point k-mesh for the density of states): 17 s on 16 vCPUs (AMD EPYC).", "Together these used 14 vCPU-minutes."]}}